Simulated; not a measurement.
{"formula": "BaZnSiO4", "space_group": "P6_3", "property": "electronic permittivity and Born charges", "method": {"name": "HSE06 perturbation theory, with the ions held, on the structure from r²SCAN", "program": "dft", "known_error": "In our tests of HSE06 on 19 crystals without moments, the electronic permittivity was typically 2% from the measured one, and at worst 35% too low."}, "notes": ["The indices and the reflectance, at normal incidence, hold well below the gap and above the vibrations, and the polarisability is by Clausius and Mossotti's relation. A single permittivity is a mean over directions, and the single index and the reflectance follow from the mean electronic permittivity. The principal indices are listed lowest first, and the birefringence is their spread.", "Tensors have x along a and y in the plane of a and b, and a Born tensor is that of the atom at its site's listed position, with a row for each direction of the field. An element's sites are numbered in the structure's order.", "The structure's stability wasn't tested in HSE06.", "The remaining notes are on the crystal's structure and ground state.", "The gap in r²SCAN is typically 20 to 30% too narrow, by our tests."], "values": {"electronic_permittivity": 2.89, "refractive_index": 1.7, "principal_refractive_indices": [1.693, 1.706, 1.706], "birefringence": 0.013, "reflectance_below_the_gap": 0.067, "electronic_polarisability_Å3_per_formula_unit": 9.63, "electronic_permittivity_tensor": [[2.91, 0, 0], [0, 2.91, 0], [0, 0, 2.87]], "born_charges_e": [{"site": "Ba1", "mean": 2.69, "tensor": [[2.59, 0.02, 0], [-0.02, 2.59, 0], [0, 0, 2.89]]}, {"site": "Ba2", "mean": 2.65, "tensor": [[2.65, -0.01, 0], [0.01, 2.65, 0], [0, 0, 2.64]]}, {"site": "Ba3", "mean": 2.72, "tensor": [[2.46, -0.02, 0], [0.02, 2.46, 0], [0, 0, 3.23]]}, {"site": "Zn", "mean": 2.03, "tensor": [[2.14, 0.07, 0], [-0.05, 2.08, 0.05], [-0.07, 0.01, 1.86]]}, {"site": "Si", "mean": 3.01, "tensor": [[3.05, -0.23, -0.03], [0.16, 3.09, -0.01], [0.2, -0.03, 2.89]]}, {"site": "O1", "mean": -1.96, "tensor": [[-1.38, -0.07, -0.12], [-0.1, -1.83, -0.03], [-0.19, -0.03, -2.68]]}, {"site": "O2", "mean": -1.92, "tensor": [[-2.22, 0.25, 0.43], [0.19, -1.79, -0.27], [0.45, -0.24, -1.74]]}, {"site": "O3", "mean": -1.93, "tensor": [[-1.78, 0.26, -0.08], [0.16, -2.38, 0.46], [-0.12, 0.49, -1.64]]}, {"site": "O4", "mean": -1.91, "tensor": [[-2.18, -0.32, 0.03], [-0.4, -1.94, 0.29], [0.08, 0.34, -1.6]]}]}, "structure": {"cell": {"a": 9.097, "c": 8.727}, "sites": [["Ba", "2a", 0, 0, 0], ["Ba", "2b", "1/3", "2/3", 0.0291], ["Ba", "2b", "1/3", "2/3", 0.5301], ["Zn", "6c", 0.0107, 0.3299, 0.2171], ["Si", "6c", 0.0119, 0.3399, 0.8185], ["O", "6c", 0.0657, 0.3486, 0.9979], ["O", "6c", 0.0882, 0.2344, 0.7297], ["O", "6c", 0.0957, 0.5349, 0.757], ["O", "6c", 0.1945, 0.7616, 0.3009]], "relaxed_in": "r²SCAN", "starting_structure": "a calculated one from the Materials Project"}, "ground_state": {"method": "r²SCAN", "program": "dft", "energy_above_hull_meV_per_atom": 10, "magnetic_order": "none"}, "run_times": {"this_property": ["HSE06 single point (42 atoms, 2×2×2 k-mesh): 27 s on 16 vCPUs (AMD EPYC).", "HSE06 DFPT permittivity and Born charges with their ground state (42 atoms, 2×2×2 k-mesh): 12 min on 32 vCPUs (AMD EPYC).", "Together these used 6.5 vCPU-hours."]}}